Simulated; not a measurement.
{"material": "amorphous Si₅₁Mg₄₉ oxide", "nominal_atomic_percent": {"Mg": 19.52, "O": 60.16, "Si": 20.32}, "how_its_cells_were_made": "The learned potential PET-MAD-S 1.6 cooled 6 melts of about 98 atoms (starting temperature 3600 to 3900 K) at 78 to 86 K/ps, with its pressure corrected to DFT's, to 45% of their starting temperature, and then to 300 K in a few ps. VASP, in r²SCAN+rVV10 without spin, then relaxed each glass's atoms and volume at 0 K. Springs kept the hot anions from pairing. So fast a quench leaves more disorder than a real glass has, and the composition may really crystallise or unmix.", "cell": "Number 5 of 6. One cell's values scatter about the glass's.", "atoms_in_the_cell": {"Mg": 19, "O": 59, "Si": 20}, "structure": {"method": "A learned potential's quench, last relaxed in r²SCAN+rVV10 by our DFT code.", "cubic_cell_side_angstrom": 10.534, "positions_angstrom": {"Mg": [[8.29, 6.27, 2.35], [1.05, 2.07, 8.4], [2.45, 8.11, 8.87], [8.84, 7.36, 8.5], [7.57, 9.81, 2.86], [6.0, 9.41, 0.08], [5.09, 4.14, 2.65], [2.39, 0.07, 3.34], [4.97, 7.46, 7.94], [9.06, 3.93, 8.06], [6.86, 7.42, 5.23], [0.84, 8.66, 0.64], [3.84, 3.04, 5.17], [2.68, 0.65, 6.22], [1.18, 3.06, 4.1], [0.53, 5.52, 1.66], [10.35, 0.69, 1.9], [4.81, 9.61, 4.62], [3.07, 3.5, 0.37]], "O": [[4.19, 0.21, 0.49], [10.32, 5.6, 5.93], [10.11, 7.29, 1.98], [3.0, 2.32, 7.32], [10.26, 2.42, 3.12], [5.43, 9.29, 8.64], [4.62, 3.67, 9.32], [1.61, 5.51, 7.96], [8.54, 7.44, 6.59], [3.92, 6.89, 9.48], [7.86, 1.48, 5.09], [2.63, 9.5, 5.05], [7.02, 4.36, 8.22], [7.85, 8.42, 9.89], [2.4, 1.89, 9.87], [2.44, 1.73, 4.58], [1.34, 9.0, 2.58], [3.86, 5.14, 1.11], [0.97, 7.22, 9.86], [5.96, 6.24, 6.67], [5.37, 1.47, 8.37], [8.9, 1.98, 1.19], [7.07, 9.52, 4.82], [6.27, 5.72, 2.51], [1.49, 4.91, 3.21], [9.32, 4.64, 1.75], [9.69, 5.6, 8.92], [6.05, 5.63, 10.26], [3.97, 4.8, 4.12], [9.48, 9.82, 3.04], [7.24, 8.04, 2.22], [2.33, 6.89, 4.93], [7.73, 3.28, 3.2], [4.33, 0.16, 3.12], [9.93, 9.98, 0.38], [2.04, 4.36, 5.58], [3.35, 7.98, 7.09], [1.04, 0.42, 7.36], [9.4, 2.4, 9.17], [7.04, 3.04, 10.38], [4.55, 2.5, 1.64], [0.21, 3.4, 7.18], [4.94, 7.62, 1.19], [5.27, 7.77, 3.99], [6.43, 0.3, 1.63], [4.67, 0.02, 6.35], [2.1, 9.67, 10.0], [9.66, 9.34, 8.43], [9.48, 10.18, 5.97], [0.91, 8.42, 6.83], [7.36, 3.99, 5.75], [5.54, 2.68, 4.29], [1.79, 0.83, 1.57], [4.97, 3.71, 6.81], [7.79, 0.46, 9.83], [10.39, 7.86, 4.57], [8.29, 6.37, 4.32], [7.2, 0.03, 7.2], [1.24, 4.66, 10.5]], "Si": [[4.38, 2.68, 8.01], [10.42, 8.49, 3.08], [0.92, 4.74, 6.71], [2.3, 8.18, 5.9], [5.63, 0.01, 7.64], [5.86, 7.27, 2.56], [7.08, 2.81, 4.6], [9.08, 3.17, 2.34], [7.92, 0.01, 5.76], [2.53, 5.42, 4.33], [2.58, 0.5, 0.18], [9.41, 6.82, 5.37], [6.28, 4.68, 6.75], [4.93, 0.92, 1.82], [0.74, 5.69, 9.37], [8.28, 1.97, 10.22], [4.58, 6.29, 0.27], [8.82, 9.71, 9.82], [0.01, 9.77, 7.12], [6.18, 4.16, 9.64]]}}, "density": {"method": "The volume that VASP's r²SCAN+rVV10 gave after the learned potential's quench.", "known_error": "It was 4% from the measured density (root mean square) in 45 oxide glasses and dense films.", "g_per_cm3": 2.8}, "thermal_conductivity": {"method": "Calculated by the harmonic theory of Allen and Feldman, in r²SCAN+rVV10 without spin, by our plane-wave PAW DFT code. That relaxed the cell's atoms again at its volume, to 0.003 eV/Å, and found its force constants by perturbation theory, at 500 eV and Γ. They were interpolated to 4×4×4 wavevectors, with the long-ranged forces of the Born charges. A mode's diffusivity sums its couplings to the others by the heat flux, and we gave that sum's delta function a Gaussian's standard deviation of 1.4 meV, which is four spacings of the lower half of the modes. The modes have Bose–Einstein statistics, and the structure is frozen at every temperature. Anharmonicity, the long free paths of sound waves, any electrons' heat and a film's interfaces are left out.", "known_error": "It usually reads low, and it failed its check on films. For about 55 bulk oxide glasses at room temperature, it gave a median 0.8 of the measured value, and 0.65 to 1.1 for eight in ten. About a quarter of those were measured as diffusivities, which we multiplied by our own heat capacities. For 19 oxide and nitride films the median was 0.8 too, but that range was 0.5 to 1.6, and it predicted the changes between one laboratory's films no better than assuming none. In–Zn and In–Ga–Zn oxides read 0.45 to 0.75, and no oxide of Hf or Zr could be checked. Other temperatures are nearly unchecked, and the cold values can be much lower still, as Si₃N₄'s was at 100 K.", "at_300_k_w_per_m_k": 1.11, "along_x_y_and_z_at_300_k_w_per_m_k": [0.96, 1.17, 1.2], "by_temperature_w_per_m_k": {"100 K": 0.506, "150 K": 0.744, "200 K": 0.909, "250 K": 1.02, "300 K": 1.11, "400 K": 1.21, "500 K": 1.28, "600 K": 1.32}}, "dielectric_response": {"method": "Perturbation theory in r²SCAN+rVV10 by our DFT code, on a shifted 2×2×2 mesh, with the ions' part from the harmonic modes at Γ. One soft mode can dominate that part in a cell.", "known_error": "These weren't themselves checked against measurements. In 356 oxide cells both constants were a median 2% above those of a method in VASP, whose static constant erred by about 25% against measured oxides. That one was 1.6 to 1.8 times too high for five of nine films with much La or Zr, and only 0.4 to 0.6 of the four highest measured constants, those of Nb₂O₅, SrTa₂O₆, LaLuO₃ and a bismuth borate.", "electronic_dielectric_constant": 2.57, "static_dielectric_constant": 6.92, "mean_born_charges_e": {"Mg": 2.03, "O": -1.7, "Si": 3.09}}, "run_times": ["r²SCAN+rVV10 relaxation, perturbation theory with a field and Allen–Feldman sums in our DFT code (98 atoms): 354 s on 16 vCPUs (AMD EPYC)."]}